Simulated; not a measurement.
{"formula": "Au2O(SeO3)2", "space_group": "Pba2", "property": "point defect", "of": {"defect": "Cl on O's site", "site": ["O", "2a", 0, 0, 0.6879]}, "method": {"name": "HSE06 supercell at one k-point, with the atoms held where r²SCAN+rVV10 left them after a search in PBEsol, and corrected for its size", "program": "VASP 6.6.1, with our DFT code for the band gap and the permittivities, and pydefect 0.10.1 for the correction", "known_error": "Twenty donors' levels were 0.13 eV from measured ones on average, but the eight deeper than 0.1 eV were 0.3 off and the worst 1.2."}, "notes": ["Charges from +1 to −3 were calculated, in a supercell of 88 atoms whose images lie 10.5 Å apart. There, at one mean-value k-point, away from Γ, VASP relaxed 20 defect structures with PBEsol, and then, with r²SCAN+rVV10, the best at each charge that the defect held. A relaxation stops, often at its first step in the second functional, once it is predicted to gain under 4 meV more in the first or 8 meV in the second, and that gain is counted. One that runs out of steps may have up to 50 meV left. The size correction (after Kumagai and Oba) uses a static permittivity of 4.3 to 9.6 by axis. Of three sites it is on the one that is lowest at a charge of +1, by 0.94 and 1.15 eV in PBEsol. Its other charges were started only there, and on another site its levels may differ. Of the four sites that O has, only three were calculated.", "Each charge's spin was chosen at a k-point that splits degenerate levels, and in PBEsol unless another came close there, so a higher one may be the true one. Only the nearest neighbours are listed, so longer bonds may be left out.", "The remaining notes are on the crystal's structure and ground state.", "In our tests on compounds of Rh, Ir, Pd, Pt or Au with oxygen or a halogen, the gap in r²SCAN+rVV10 was typically 30 to 50% narrower than HSE06's, which may itself be too wide."], "caution": "Some of these results are doubtful; see the notes after them.", "structure": {"cell": {"a": 6.911, "b": 11.419, "c": 3.977}, "sites": [["Au", "4c", 0.1927, 0.0645, 0], ["Se", "4c", 0.1059, 0.3271, 0.2644], ["O", "2a", 0, 0, 0.6879], ["O", "4c", 0.0324, 0.2107, 0.0148], ["O", "4c", 0.1223, 0.6247, 0.3614], ["O", "4c", 0.1587, 0.4173, 0.9298]], "relaxed_in": "r²SCAN+rVV10", "starting_structure": "a calculated one from the Materials Project"}, "values": {"host_band_gap_eV": 3.0, "stable_charges": [1, 0, -1], "transition_levels": [{"charges": "+1/0", "above_valence_band_eV": 1.97, "below_conduction_band_eV": 1.02}, {"charges": "0/-1", "above_valence_band_eV": 2.29, "below_conduction_band_eV": 0.7}]}, "ground_state": {"method": "r²SCAN+rVV10", "program": "our DFT code", "energy_above_hull_meV_per_atom": 5, "magnetic_order": "none"}, "notes_on_the_results": {"notes": ["VASP then ran HSE06 on three of the defect's structures and on the perfect cell, with the atoms held. Those are the states that were stable in r²SCAN or might become so, and the hybrid hasn't tested any other charge. The valence-band top is the perfect cell's highest level, moved by r²SCAN's step from its k-point to the true top, and the gap of 3.0 eV is HSE06's by our DFT code. These values leave out spin–orbit coupling, which widens the ground state's gap by 0.03 eV.", "As the Fermi level rises through the gap, the defect's charge goes from +1 to 0, then −1. (+1/0) lies 1.97 eV above the valence-band top and 1.02 eV below the conduction-band bottom. (0/−1) lies 2.29 eV above the valence-band top and 0.70 eV below the conduction-band bottom.", "Counting from the valence-band top, the study from r²SCAN+rVV10's energies, in the same gap, has (+1/0) at 1.90 eV; (0/−1) at 2.41 eV.", "At a charge of +1, it has 2 Au at 2.32 Å, where O had 2 Au at 1.96 Å. At a charge of 0, with one unpaired electron and 52% of the atoms' spin on one Au, it has 2 Au at 2.34 to 2.39 Å, where O had 2 Au at 1.96 Å, and lies 0.3 Å off the site. At a charge of −1, with two unpaired electrons and 55% of the atoms' spin on two Au, it has 4 Au at 2.42 to 2.89 Å, where O had 2 Au at 1.96 Å, and lies 0.4 Å off the site.", "At a charge of 0, HSE06 leaves a force of 0.9 eV/Å, net of any in the perfect cell, on an atom, so that state might gain up to some tenths of an eV by relaxing.", "HSE06 often makes so wide a gap too narrow, by a few tenths of an eV or, in the widest, by over 2 eV, so levels may lie further from one edge or both than is given, and one just inside the true gap may be missed."]}, "run_times": {"this_property": ["Our DFT code, r²SCAN single point, 2 runs (22 atoms): 20 s (30 k-points) and 49 s (120 k-points) on 4 vCPUs (AMD EPYC).", "Our DFT code, r²SCAN single point with band energies (22 atoms, 30 k-points, bands at 72 k-points): 19 s on 16 vCPUs (AMD EPYC).", "Our DFT code, r²SCAN single point with band energies, 3 runs (22 atoms): from 22 s (30 k-points, bands at 8 k-points) to 32 s (30 k-points, bands at 26 k-points) on 4 vCPUs (AMD EPYC), summing to 81 s.", "Our DFT code, HSE06 single point with band energies (22 atoms, 30 k-points, bands at 2 k-points): 1.9 min on 16 vCPUs (AMD EPYC).", "Our DFT code, r²SCAN DFPT Γ-point phonons, permittivity and Born charges with their ground state (22 atoms, 48 k-points, further k-points of its own for the field's response): 12 min on 4 vCPUs (Intel Xeon Platinum 8124M).", "pydefect, finite-size charge corrections, 26 runs: 2 to 3 s each on 4 vCPUs, summing to 62 s.", "Its runs, timed or not, include those on the perfect crystal, and the semilocal search for the defect's structures."]}}